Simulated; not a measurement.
{"formula": "Mg2ZnIrO6", "space_group": "R3", "property": "band gap", "method": {"name": "HSE06, without phonons or spin–orbit coupling", "program": "dft", "known_error": "In our one test on a magnet of a 4d or 5d metal HSE06's gap was about 2 eV wider than the measured one, and in 44 magnetic insulators of 3d metals it missed by 0.7 eV on average."}, "notes": ["Whether the gap is direct is judged in the zone of the magnetic cell, which is twice as large as the crystal's primitive cell and folds its bands.", "Spin–orbit coupling, which is left out, may change this gap.", "The remaining notes are on the crystal's structure and ground state.", "The magnetic orders were compared without spin–orbit coupling, which is strong on Ir, and can change which is lowest.", "r²SCAN can choose the wrong magnetic order, or give one to a crystal that really has none."], "caution": "The crystal's structure or ground state is in some doubt; see the notes after the results.", "values": {"band_gap_eV": 1.86, "gap_type": "indirect", "least_direct_gap_eV": 2.0, "band_gap_with_spin_orbit_eV": null}, "structure": {"cell": {"a": 5.132, "c": 13.807}, "sites": [["Mg", "3a", 0, 0, 0], ["Mg", "3a", 0, 0, 0.4936], ["Zn", "3a", 0, 0, 0.2154], ["Ir", "3a", 0, 0, 0.6955], ["O", "9b", 0, 0.7052, 0.6043], ["O", "9b", 0.0289, 0.3341, 0.7652]], "relaxed_in": "r²SCAN", "starting_structure": "a calculated one from the Alexandria database"}, "ground_state": {"method": "r²SCAN", "program": "dft", "energy_above_hull_meV_per_atom": 38, "band_gap_eV": 0.69, "band_gap_with_spin_orbit_eV": 0.55, "magnetic_order": "antiferromagnetic", "kind_of_order_is_decided_in_this_method": false}, "notes_on_the_results": {"notes": ["HSE06 with spin–orbit coupling isn't set up here for magnets. The change that the coupling makes in r²SCAN would leave a gap of 1.72 eV, but what it does to this partly filled shell there needn't hold in HSE06.", "The remaining notes are on the crystal's structure and ground state.", "The magnetic order is undecided, since the states that were compared may fill their orbitals differently."]}, "run_times": {"this_property": ["HSE06 single point with band energies (20 atoms, 32 k-points, bands at 2 k-points, spin-polarised): 67 s on 16 vCPUs (AMD EPYC)."]}}